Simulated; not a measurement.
{"material": "Hf0.5Zr0.5O2 with Al on 6.25% of the cation sites and compensating vacancies on 1.56% of the O sites, as a (111) film at 0% biaxial strain", "wanted": "its permittivity, stiffness and piezoelectric constants", "series": ["Fluorite oxides with 2 Al on cation sites and 1 anion vacancy, in a cell of 32 formula units, as a (111) film at 0% strain: the host changes", "Hf0.5Zr0.5O2 with 2 X on cation sites and 1 anion vacancy, in a cell of 32 formula units, as a (111) film at 0% strain: the element X changes", "Hf0.5Zr0.5O2 with 2n Al on cation sites and n anion vacancies, in a cell of 32 formula units, as a (111) film at 0% strain: the number n changes", "Hf0.5Zr0.5O2 with 2 Al on cation sites and 1 anion vacancy, in a cell of 32 formula units, as a (111) film: the strain changes"], "method": "Plane-wave PAW DFT in our DFT code, at 0 K, in a neutral periodic cell of 32 formula units, Hf15Zr15Al2O63, with a smooth cutoff centred at 570 eV (510 in HSE06). Structures were searched with the learned potential PET-MAD, and relaxed on the forces of r²SCAN+rVV10. The cations are in one fixed quasi-random arrangement. Vacancies and guest anions are on the lowest sites that a search of each stress-free phase found. The search for the tetragonal phase leans against forms in which Hf and Zr lose their eighth bond, so such a form can lie lower. The film is a bulk cell with no surfaces, whose plane is held at this strain from the same composition's stress-free polar phase (positive is tensile). It can stretch and shear out of that plane. The other phases are clamped to that plane, each in the lowest of the orientations that fit it best. One that wasn't found may last in an orientation that fits less well. Values in r²SCAN, PBEsol and LDA are each relaxed again in that functional, on its own lattice. Gaps are between the last filled and the first empty level on four k-points that include Γ, after a search for lower electronic states, and HSE06's are on the r²SCAN+rVV10 structures. Optical permittivities and Born charges are by perturbation theory, on k-points that our DFT code refines. The ions' harmonic response, the stiffness and the Berry phases are by finite differences on the k-point (¼, ¼, ¼).", "definitions": "Permittivities are relative and at fixed strain, stiffnesses are at fixed field, and piezoelectric constants are the proper ones. All are those of one domain, with no part from moving walls, hopping defects or a change of phase. Axes 1, 2 and 3 are x, y and z, which lie along or near each cell's a, b and c. In the polar phase a is the long axis, and c points along the polarisation as counted from the fluorite structure. The tetragonal phase has a cell like the fluorite's, and its fourfold axis is that of its largest shift, which is usually a. d33f is along the normal of the film, with the plane across it clamped. A mean is a third of the trace. Stiffnesses are the slopes of the stress in the strained state, and C13 is that of σ3. The effective polar frequency is that at which one vibration with all the Born charges' strength would give the ions' part of the permittivity. The shifts are means along axis 3, for a field or a strain along it, and linearity is tested only there. Coordinations are Hoppe's effective ones.", "known_errors": ["Mean errors of r²SCAN+rVV10 against measurements at room temperature, with marks that were set beforehand: monoclinic and polar fluorites' static permittivity, 17% on 4 values (mark 25%); bulk yttria-stabilised zirconia's static permittivity, 21% on 4 values (mark 20%) and 44% on 1 change with doping, which misses; doped tetragonal and cubic films' static permittivity, 41% on 6 values (mark 25%), which misses; yttria-stabilised zirconia's optical permittivity, 9% on 1 value (mark 10%).", "For HfO2 and its alloys alone, the sizes were off by these amounts: static permittivity −31 to +145% (8 values).", "For ZrO2 and its alloys alone, the sizes were off by these amounts: static permittivity −11 to +27% (6 values); optical permittivity +9% (1 value).", "Laboratories differ by up to about half on these permittivities. Stiffnesses, piezoelectric constants, strained films and uncompensated vacancies weren't checked against measurements.", "Against denser k-meshes, in one or two doped cells, the semilocal permittivities, stiffnesses and e33 moved by 0.2% at most, and the shears' e by under 2%, but the one k-point splits tetragonal HfO2's two equal principal values by up to 6%.", "In 16 polar cells VASP, along our DFT code's patterns of shifts, differed on average by 2.9% in the ions' part of ε33, 3.7% in e33 and 0.6% in C33.", "In 3 doped hafnias, the standard deviation between two or three quasi-random arrangements was 0 to 2% in the monoclinic phase's mean static permittivity, 1 to 5% in the polar one's, 18 to 39% in the tetragonal one's and 7 to 43% in e33.", "In 5 doped zirconias, the standard deviation between two or three quasi-random arrangements was 0 to 1% in the monoclinic phase's mean static permittivity, 1 to 10% in the polar one's, 2 to 7% in the tetragonal one's and 3 to 32% in e33."], "doubts": ["Some of these results are doubtful; see the notes after them."], "phases": {"polar orthorhombic (Pca2₁)": {"mean_static_permittivity": {"r²SCAN+rVV10": 25.3, "r²SCAN": 25.8, "PBEsol": 26.8, "LDA": 25.1}, "static_permittivity_normal_to_the_film": {"r²SCAN+rVV10": 26.5, "r²SCAN": 26.6, "PBEsol": 28.3, "LDA": 26.7}, "static_permittivity_11_22_33": {"r²SCAN+rVV10": [20.1, 25.6, 30.1], "r²SCAN": [20.4, 26.8, 30.1], "PBEsol": [21.6, 27.1, 31.5], "LDA": [20.5, 25.5, 29.3]}, "mean_optical_permittivity": {"r²SCAN+rVV10": 4.79, "r²SCAN": 4.76, "PBEsol": 5.21, "LDA": 5.22}, "e33_C_per_m2": {"r²SCAN+rVV10": -1.45, "r²SCAN": -1.21, "PBEsol": -1.47, "LDA": -1.47}, "e31_C_per_m2": {"r²SCAN+rVV10": -1.76, "r²SCAN": -1.83, "PBEsol": -1.71, "LDA": -1.17}, "e32_C_per_m2": {"r²SCAN+rVV10": -1.7, "r²SCAN": -1.58, "PBEsol": -1.7, "LDA": -1.49}, "e15_C_per_m2": {"r²SCAN+rVV10": -0.29, "r²SCAN": -0.29, "LDA": -0.21}, "e24_C_per_m2": {"r²SCAN+rVV10": 0.92, "r²SCAN": 0.94, "PBEsol": 0.96, "LDA": 0.94}, "d33f_pm_per_V": {"r²SCAN+rVV10": -3.66, "r²SCAN": -3.42, "PBEsol": -3.98, "LDA": -2.49}, "C11_C22_C33_GPa": {"r²SCAN+rVV10": [327, 392, 397], "r²SCAN": [306, 388, 396], "PBEsol": [315, 375, 379], "LDA": [362, 401, 400]}, "C23_C13_C12_GPa": {"r²SCAN+rVV10": [132, 99, 128], "r²SCAN": [132, 92, 120], "PBEsol": [128, 97, 126], "LDA": [140, 119, 148]}, "C44_C55_C66_GPa": {"r²SCAN+rVV10": [73, 59, 102], "r²SCAN": [73, 56, 96], "PBEsol": [65, 53, 97], "LDA": [73, 67, 110]}, "gap_eV": {"r²SCAN+rVV10": 4.05, "r²SCAN": 4.07, "PBEsol": 3.6, "LDA": 3.62, "HSE06": 5.18}, "lattice_constants_A": {"r²SCAN+rVV10": [5.244, 5.022, 5.043], "r²SCAN": [5.266, 5.032, 5.058], "PBEsol": [5.233, 5.017, 5.036], "LDA": [5.178, 4.983, 4.993]}, "what_explains_them_in_r²SCAN+rVV10": {"volume_per_cation_site_A3": 33.21, "density_g_per_cm3": 7.982, "by_element": {"Al": {"coordination": 5.0, "bond_A": 1.898, "bader_charge_e": 2.59, "mean_born_charge_e": 3.36, "shift_against_O_pm_per_MV_per_cm": 1.16, "shift_against_O_pm_per_percent_of_strain": -1.79}, "Hf": {"coordination": 6.6, "bond_A": 2.126, "bader_charge_e": 2.73, "mean_born_charge_e": 5.2, "shift_against_O_pm_per_MV_per_cm": 1.09, "shift_against_O_pm_per_percent_of_strain": -0.93}, "Zr": {"coordination": 6.5, "bond_A": 2.134, "bader_charge_e": 2.69, "mean_born_charge_e": 5.28, "shift_against_O_pm_per_MV_per_cm": 1.07, "shift_against_O_pm_per_percent_of_strain": -1.06}, "O": {"coordination": 3.3, "bond_A": 2.113, "bader_charge_e": -1.37, "mean_born_charge_e": -2.6}}, "mean_stress_in_the_plane_GPa": -0.1, "anions'_mean_polar_shift_A": 0.235, "vacancies'_and_guest_anions'_sites": [{"what": "anion vacancy", "bonded_sites": ["Al", "Zr", "Zr"], "nearest_dopant_A": 2.1}], "effective_polar_frequency_per_cm": 287, "ions'_part_of_the_permittivity_33": {"linear": 25.3, "between fields of ±1 MV/cm": 25.5}, "with_the_ions_clamped": {"e33_C_per_m2": 0.55, "C33_GPa": 448}, "ions'_part_of_e33_C_per_m2": {"linear": -2.01, "between strains of ±0.5%": -2.01}}}, "tetragonal (P4₂/nmc)": {"orientation": "It has its fourfold axis at about 55° to the film's normal.", "mean_static_permittivity": {"r²SCAN+rVV10": 46.8, "r²SCAN": 33.3, "PBEsol": 56.7, "LDA": 48.5}, "static_permittivity_normal_to_the_film": {"r²SCAN+rVV10": 34.9, "r²SCAN": 30.8, "PBEsol": 39.0, "LDA": 33.9}, "static_permittivity's_principal_values": {"r²SCAN+rVV10": [18.8, 39.9, 81.8], "r²SCAN": [19.0, 35.0, 45.9], "PBEsol": [20.0, 44.2, 106.0], "LDA": [19.7, 38.7, 87.0]}, "mean_optical_permittivity": {"r²SCAN+rVV10": 4.79, "r²SCAN": 4.74, "PBEsol": 5.21, "LDA": 5.23}, "gap_eV": {"r²SCAN+rVV10": 4.55, "r²SCAN": 4.54, "PBEsol": 4.05, "LDA": 4.06, "HSE06": 5.69}, "lattice_constants_A": {"r²SCAN+rVV10": [5.076, 5.066, 5.198], "r²SCAN": [5.093, 5.084, 5.234], "PBEsol": [5.068, 5.061, 5.186], "LDA": [5.026, 5.018, 5.12]}, "share_of_Hf_and_Zr_with_eight_bonds_of_those_that_vacancies_allow": {"r²SCAN+rVV10": 0.61, "r²SCAN": 0.42, "PBEsol": 0.61, "LDA": 0.69}, "what_explains_them_in_r²SCAN+rVV10": {"angles_deg": [87.9, 90.2, 91.4], "volume_per_cation_site_A3": 33.38, "density_g_per_cm3": 7.941, "by_element": {"Al": {"coordination": 4.0, "bond_A": 1.81, "bader_charge_e": 2.59, "mean_born_charge_e": 3.22, "shift_against_O_pm_per_MV_per_cm": 0.45}, "Hf": {"coordination": 6.2, "bond_A": 2.118, "bader_charge_e": 2.73, "mean_born_charge_e": 5.17, "shift_against_O_pm_per_MV_per_cm": 0.56}, "Zr": {"coordination": 6.6, "bond_A": 2.152, "bader_charge_e": 2.7, "mean_born_charge_e": 5.32, "shift_against_O_pm_per_MV_per_cm": 0.59}, "O": {"coordination": 3.1, "bond_A": 2.109, "bader_charge_e": -1.37, "mean_born_charge_e": -2.6}}, "mean_stress_in_the_plane_GPa": 2.1, "anions'_mean_tetragonal_shift_along_a_b_c_A": [0.01, 0.03, 0.3], "vacancies'_and_guest_anions'_sites": [{"what": "anion vacancy", "bonded_sites": ["Al", "Hf", "Hf", "Hf"], "nearest_dopant_A": 2.3}], "effective_polar_frequency_per_cm": 199, "ions'_part_of_the_permittivity_33": {"linear": 14.6, "between fields of ±1 MV/cm": 14.6}}}, "monoclinic (P2₁/c)": {"not_found": "It relaxed to a structure nearer to the Pbcn phase. It ended 0.34 Å rms from the pure Pbcn phase, with 1 atom over 0.7 Å from its sites, and 50% of the way to the monoclinic phase."}}, "r²SCAN+rVV10_structure_of_the_polar_phase": {"cell_A": [[10.488, 0.007, -0.016], [0.008, 10.044, -0.016], [0.008, 0.007, 10.087]], "fractional_positions": {"Al": "0.0014 0.9985 0.9928; 0.7820 0.5036 0.7299", "Hf": "0.9846 0.9933 0.4995; 0.0154 0.7684 0.2417; 0.9872 0.4960 0.4980; 0.0035 0.2535 0.7518; 0.7353 0.7575 0.5004; 0.7378 0.2669 0.5134; 0.5143 0.7487 0.7471; 0.5189 0.7527 0.2485; 0.4748 0.4882 0.0045; 0.4854 0.4919 0.5050; 0.5100 0.2580 0.7507; 0.2704 0.9909 0.2513; 0.2355 0.7579 0.0017; 0.2326 0.7596 0.5004; 0.2282 0.2520 0.0016", "Zr": "0.0125 0.7614 0.7545; 0.9786 0.4924 0.9952; 0.0173 0.2539 0.2508; 0.7651 0.9899 0.7554; 0.7578 0.9898 0.2536; 0.7339 0.7421 0.9822; 0.7676 0.4908 0.2553; 0.7285 0.2723 0.9864; 0.4921 0.9890 0.0019; 0.4862 0.9915 0.5041; 0.5223 0.2579 0.2583; 0.2640 0.9903 0.7558; 0.2582 0.4923 0.7504; 0.2640 0.4901 0.2545; 0.2350 0.2578 0.5043", "O": "0.8626 0.8526 0.8700; 0.8846 0.8601 0.6201; 0.8631 0.8537 0.3684; 0.9023 0.9129 0.1171; 0.9265 0.5939 0.8174; 0.8182 0.5930 0.5707; 0.9360 0.5942 0.3186; 0.8180 0.5922 0.0794; 0.8444 0.3755 0.8617; 0.8880 0.3662 0.6251; 0.8678 0.3568 0.3765; 0.8808 0.3419 0.1170; 0.9164 0.1050 0.8690; 0.8283 0.1044 0.5948; 0.9266 0.0942 0.3279; 0.6118 0.8823 0.8710; 0.6364 0.8947 0.6239; 0.6158 0.8927 0.3724; 0.6482 0.8769 0.1215; 0.6814 0.6388 0.8112; 0.5653 0.6635 0.5654; 0.6831 0.6565 0.3242; 0.5642 0.6525 0.0692; 0.5913 0.3742 0.8911; 0.6430 0.4019 0.6430; 0.6187 0.3936 0.3854; 0.6319 0.3933 0.1308; 0.6720 0.1502 0.8285; 0.5705 0.1632 0.5757; 0.6869 0.1576 0.3391; 0.6109 0.1325 0.0946; 0.3643 0.8535 0.8769; 0.3840 0.8539 0.6268; 0.3664 0.8542 0.3755; 0.3953 0.8568 0.1253; 0.4281 0.5880 0.8234; 0.3171 0.5912 0.5702; 0.4345 0.5871 0.3214; 0.3110 0.5888 0.0748; 0.3496 0.3564 0.8764; 0.3848 0.3584 0.6277; 0.3691 0.3546 0.3795; 0.3845 0.3485 0.1275; 0.4296 0.0926 0.8295; 0.3211 0.0919 0.5774; 0.4363 0.0899 0.3244; 0.3279 0.0928 0.0747; 0.1089 0.9014 0.8864; 0.1341 0.8951 0.6280; 0.1141 0.8962 0.3771; 0.1516 0.8829 0.1332; 0.1789 0.6613 0.8247; 0.0692 0.6600 0.5739; 0.1800 0.6609 0.3213; 0.0589 0.6641 0.0659; 0.1010 0.3862 0.8738; 0.1321 0.3921 0.6254; 0.1174 0.3929 0.3758; 0.1322 0.3899 0.1235; 0.1740 0.1565 0.8231; 0.0677 0.1559 0.5783; 0.1837 0.1562 0.3262; 0.0689 0.1412 0.0784"}}, "notes_on_the_results": {"doubts": ["In every method the tetragonal cell has distorted with the cell's own period, and only 42 to 69% of the Hf and Zr that could have eight bonds keep them. That can halve its permittivity.", "The methods disagree widely on the tetragonal phase's mean static permittivity: from 33.3 to 56.7."]}, "run_times": ["one phase's search with PET-MAD, and its r²SCAN+rVV10 relaxations in our DFT code, 3 runs (95 atoms): 912 to 1,065 s each on 4 vCPUs (AMD EPYC).", "one phase's search with PET-MAD, and its r²SCAN+rVV10 relaxations in our DFT code, 3 runs (95 atoms): 923 to 1,369 s each on 8 vCPUs (AMD EPYC).", "one phase's r²SCAN+rVV10 relaxations in our DFT code as a clamped film, with starts and steps from PET-MAD, 3 runs (95 atoms): 227 to 794 s each on 8 vCPUs (AMD EPYC).", "r²SCAN+rVV10 relaxations and responses to fields and strains, for 2 phases, in our DFT code (95 atoms): 2,198 s on 16 vCPUs (AMD EPYC).", "the phases relaxed again in r²SCAN, in our DFT code, with steps from PET-MAD (95 atoms): 166 s on 8 vCPUs (AMD EPYC).", "r²SCAN relaxations and responses to fields and strains, for 2 phases, in our DFT code (95 atoms): 1,147 s on 16 vCPUs (AMD EPYC).", "the phases relaxed again in PBEsol, in our DFT code, with steps from PET-MAD (95 atoms): 116 s on 8 vCPUs (AMD EPYC).", "PBEsol relaxations and responses to fields and strains, for 2 phases, in our DFT code (95 atoms): 1,037 s on 16 vCPUs (Intel Xeon).", "the phases relaxed again in LDA, in our DFT code, with steps from PET-MAD (95 atoms): 166 s on 8 vCPUs (AMD EPYC).", "LDA relaxations and responses to fields and strains, for 2 phases, in our DFT code (95 atoms): 699 s on 16 vCPUs (AMD EPYC).", "HSE06 single points in our DFT code, with a search for lower electronic states (95 atoms): 20 s on one H200."]}